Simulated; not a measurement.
{"material": "amorphous Si₅₄P₂₉Ba₁₇ oxide", "family": "silicate glasses and oxynitrides", "design": {"base": "Si", "second": "P", "second_percent": 29, "third": "Ba", "third_percent": 17, "fourth": null, "fourth_percent": 0, "nitrogen": 0}, "nominal_atomic_percent": {"Ba": 5.71, "O": 66.39, "P": 9.75, "Si": 18.15}, "method": "One cell of this glass, which learned potentials quenched from the melt and DFT then relaxed. One cell's values scatter about the glass's. Springs kept the hot anions from pairing. So fast a quench leaves more disorder than a real glass has, and the composition may really crystallise or unmix. VASP then calculated the cells in r²SCAN+rVV10 at one k-point, without spin. A cell counts as relaxed if no force is over 0.15 eV/Å. A learned potential proposes how the ions follow a strain or a field, and directions in which it slides are pinned. That can leave one cell's modulus a fifth too high. The moduli are Voigt's averages, an upper bound. Neighbours are counted within 1.32 times the cation's usual distance to its three nearest anions, and their means are over the cations. The mean bond length averages each kind of bond's median. The formation energy is from the elements' crystals and molecules, whose runs had their own cutoff and k-meshes, with no correction. The electrons' responses are plain r²SCAN's. The spectrum is of independent electrons on a finer mesh, with the empty bands raised by HSE06's shift. Tauc's line is fitted where α is 30,000 to 200,000 per cm, and no gap is given where it ends well below the cells' lowest transitions. The index is at 633 nm, from ε∞ in a finite field, with that spectrum's dispersion.", "check_against_measurements": {"summary": "Against measurements on dense films and bulk glasses of oxides and oxynitrides, this method's mean error, and its root-mean-square error in a change, were: density 1% low and 5% (45 cases); Young's modulus 18% low and 21% (29 cases); index 1% high and 3% (34 cases); dielectric constant κ 3% low and 37% (76 cases); Tauc gap 13% low and 23% (31 cases, and 1 with no value). Over amorphous materials of all sorts, they were 1% high and 2% for 50 bond lengths, and 1% high and 13% for 53 coordination numbers. No formation energy or thermal conductivity was compared.", "properties": {"density": {"bar": "met", "least_change_taken_as_resolved": "12%"}, "Young's modulus": {"bar": "missed, with an error in a change of 21% (23% among films), against a bar of 11% and 64% for predicting no change", "least_change_taken_as_resolved": "26%"}, "refractive index": {"bar": "missed, with an error in a change of 4.1% among films, against a bar of 3.5% and 19% for predicting no change", "least_change_taken_as_resolved": "7%"}, "dielectric constant κ": {"bar": "missed, with an error in a change of 37% (45% among films), against a bar of 15% and 90% for predicting no change", "least_change_taken_as_resolved": "45%"}, "Tauc gap": {"bar": "missed, with an error in a change of 23%, against a bar of 9% and 39% for predicting no change", "least_change_taken_as_resolved": "26%"}, "mean bond length": {"bar": "missed, with an error in a change of 2.7% among films, against a bar of 2% and 22% for predicting no change", "least_change_taken_as_resolved": "4%"}, "mean coordination number": {"bar": "missed, with an error in a change of 13% (15% among films), against a bar of 10% and 69% for predicting no change", "least_change_taken_as_resolved": "17%"}}}, "atoms_in_the_cell": {"Ba": 5, "O": 66, "P": 10, "Si": 18}, "density_g_per_cm3": 2.814, "youngs_modulus_gpa": 56.156, "mean_coordination": 4.667, "mean_bond_length_angstrom": 1.926, "formation_energy_ev_per_atom": -2.802, "static_dielectric_constant": 5.529, "refractive_index": 1.522, "tauc_gap_ev": 6.807, "bulk_modulus_gpa": 31.76, "shear_modulus_gpa": 23.295, "electronic_dielectric_constant": 2.288, "hse06_gap_between_levels_at_gamma_ev": 5.877, "failures": [], "structure_from_the_learned_potential": {"cubic_cell_side_angstrom": 11.474, "positions_angstrom": {"Ba": [[3.425, 8.155, 6.209], [5.903, 5.88, 3.591], [3.087, 10.813, 9.772], [4.925, 1.984, 3.786], [10.341, 5.254, 2.96]], "O": [[1.418, 1.289, 9.957], [7.1, 2.026, 6.292], [10.95, 7.648, 7.544], [8.527, 10.038, 2.295], [5.403, 4.084, 5.491], [0.706, 9.582, 5.02], [3.943, 8.13, 8.72], [8.355, 2.402, 8.546], [10.636, 10.387, 6.795], [0.915, 7.415, 3.662], [4.25, 4.178, 2.561], [5.228, 7.579, 1.254], [6.161, 3.876, 7.885], [9.457, 6.839, 9.546], [1.056, 10.279, 0.003], [1.743, 5.185, 2.822], [8.414, 7.465, 2.078], [0.991, 0.475, 1.929], [8.502, 4.269, 6.758], [9.398, 1.441, 5.356], [4.871, 5.95, 7.126], [2.69, 7.237, 1.659], [8.437, 5.822, 4.598], [7.356, 7.425, 11.309], [10.017, 4.233, 10.528], [10.026, 8.478, 3.883], [8.183, 11.181, 6.984], [9.781, 0.192, 8.99], [0.406, 0.529, 5.406], [10.608, 5.642, 6.107], [11.267, 2.246, 3.497], [3.329, 1.781, 5.815], [9.715, 6.329, 0.37], [4.488, 9.886, 0.467], [10.186, 11.323, 3.504], [11.013, 2.458, 8.751], [2.61, 4.521, 0.417], [8.992, 9.176, 8.424], [10.345, 11.149, 1.035], [8.467, 1.097, 2.059], [9.394, 1.88, 10.914], [3.742, 3.716, 7.402], [5.793, 10.452, 2.817], [0.545, 5.94, 10.86], [5.188, 9.794, 5.39], [7.343, 8.784, 4.179], [9.054, 3.79, 1.537], [1.474, 6.256, 6.875], [2.105, 2.726, 2.315], [1.683, 10.544, 7.107], [1.518, 3.784, 9.639], [3.923, 1.334, 8.29], [8.49, 6.913, 7.074], [3.189, 8.084, 11.017], [3.518, 6.767, 4.142], [1.701, 2.363, 7.635], [9.414, 8.847, 0.113], [5.228, 6.696, 10.377], [3.419, 9.418, 2.477], [6.311, 5.358, 0.858], [11.365, 2.78, 0.891], [11.164, 5.393, 8.551], [0.38, 9.584, 2.312], [2.947, 5.97, 9.705], [3.973, 0.665, 1.92], [7.202, 11.462, 4.62]], "P": [[6.028, 6.669, 0.279], [0.387, 10.702, 1.226], [1.064, 2.418, 9.077], [0.067, 6.182, 7.286], [3.29, 2.18, 7.242], [9.271, 11.373, 2.194], [5.05, 4.5, 6.898], [3.805, 7.248, 9.896], [0.556, 10.641, 6.172], [8.824, 7.574, 0.499]], "Si": [[3.718, 8.438, 1.143], [0.682, 2.081, 2.093], [0.131, 8.798, 3.706], [9.614, 1.773, 9.334], [9.826, 3.198, 0.325], [8.579, 8.672, 3.177], [9.393, 10.614, 7.859], [10.67, 1.096, 4.453], [2.784, 4.178, 2.011], [6.274, 10.089, 4.324], [4.42, 10.651, 1.943], [7.96, 0.764, 5.793], [8.916, 5.676, 6.086], [10.487, 5.749, 10.242], [2.324, 6.696, 3.127], [9.415, 7.653, 8.169], [1.872, 5.064, 10.588], [7.534, 3.165, 7.383]]}}, "structure_relaxed_by_dft": {"cubic_cell_side_angstrom": 11.47, "positions_angstrom": {"Ba": [[3.417, 8.154, 6.227], [5.902, 5.879, 3.594], [3.124, 10.831, 9.786], [4.915, 1.982, 3.78], [10.365, 5.246, 2.956]], "O": [[1.422, 1.291, 9.943], [7.077, 2.021, 6.292], [10.939, 7.642, 7.548], [8.538, 10.028, 2.302], [5.396, 4.083, 5.491], [0.706, 9.583, 5.025], [3.94, 8.136, 8.733], [8.364, 2.421, 8.531], [10.642, 10.379, 6.799], [0.913, 7.401, 3.671], [4.26, 4.185, 2.562], [5.227, 7.551, 1.256], [6.152, 3.888, 7.882], [9.446, 6.831, 9.544], [1.081, 10.274, 0.021], [1.747, 5.171, 2.828], [8.41, 7.464, 2.07], [0.986, 0.471, 1.945], [8.477, 4.268, 6.712], [9.383, 1.455, 5.344], [4.855, 5.947, 7.122], [2.69, 7.225, 1.677], [8.447, 5.851, 4.571], [7.354, 7.427, 11.306], [10.024, 4.231, 10.541], [10.024, 8.478, 3.889], [8.186, 11.179, 6.972], [9.787, 0.204, 8.977], [0.401, 0.526, 5.411], [10.599, 5.64, 6.11], [11.271, 2.251, 3.501], [3.284, 1.809, 5.784], [9.715, 6.334, 0.372], [4.498, 9.86, 0.473], [10.186, 11.322, 3.504], [11.015, 2.471, 8.753], [2.619, 4.532, 0.418], [8.987, 9.177, 8.426], [10.358, 11.129, 1.042], [8.477, 1.083, 2.034], [9.387, 1.884, 10.912], [3.736, 3.714, 7.392], [5.789, 10.445, 2.817], [0.55, 5.946, 10.855], [5.18, 9.788, 5.394], [7.334, 8.776, 4.182], [9.038, 3.782, 1.558], [1.463, 6.259, 6.872], [2.12, 2.72, 2.3], [1.692, 10.545, 7.101], [1.524, 3.781, 9.644], [3.91, 1.325, 8.238], [8.478, 6.908, 7.07], [3.183, 8.053, 11.028], [3.519, 6.756, 4.162], [1.693, 2.383, 7.629], [9.41, 8.845, 0.107], [5.22, 6.689, 10.38], [3.414, 9.412, 2.48], [6.334, 5.35, 0.836], [11.354, 2.776, 0.9], [11.16, 5.391, 8.549], [0.39, 9.578, 2.324], [2.95, 5.968, 9.691], [3.957, 0.658, 1.903], [7.203, 11.453, 4.61]], "P": [[6.035, 6.66, 0.273], [0.402, 10.691, 1.239], [1.064, 2.425, 9.074], [0.059, 6.181, 7.285], [3.266, 2.187, 7.214], [9.277, 11.361, 2.19], [5.038, 4.499, 6.895], [3.801, 7.242, 9.896], [0.558, 10.639, 6.175], [8.823, 7.575, 0.496]], "Si": [[3.72, 8.424, 1.151], [0.69, 2.081, 2.095], [0.135, 8.79, 3.716], [9.613, 1.783, 9.331], [9.81, 3.193, 0.339], [8.574, 8.659, 3.183], [9.391, 10.613, 7.857], [10.665, 1.103, 4.454], [2.793, 4.175, 2.007], [6.27, 10.083, 4.326], [4.416, 10.642, 1.939], [7.948, 0.767, 5.787], [8.909, 5.683, 6.068], [10.486, 5.747, 10.239], [2.324, 6.682, 3.145], [9.399, 7.652, 8.17], [1.878, 5.065, 10.583], [7.522, 3.17, 7.373]]}}, "run_times": ["melt and quench on the learned potential PET-MAD-S 1.6 (with VASP's single points, to correct its pressure), 6 runs (99 to 104 atoms): 3,938 to 4,730 s each on 4 vCPUs (Intel Xeon).", "r²SCAN+rVV10 relaxation in VASP, 6 runs (99 to 104 atoms): 320 to 823 s each on 16 vCPUs (AMD EPYC, Intel Xeon).", "r²SCAN response to a field in VASP, 4 runs (99 to 104 atoms): 943 to 2,120 s each on 16 vCPUs (AMD EPYC, Intel Xeon).", "r²SCAN+rVV10 force constants in VASP, 4 runs (99 to 104 atoms): 513 to 1,246 s each on 16 vCPUs (AMD EPYC, Intel Xeon).", "r²SCAN+rVV10 elastic constants in VASP, 6 runs (99 to 104 atoms): 764 to 2,545 s each on 16 vCPUs (AMD EPYC, Intel Xeon).", "HSE06 levels in VASP, 4 runs (99 to 104 atoms): 172 to 227 s each on 16 vCPUs (AMD EPYC, Intel Xeon).", "r²SCAN optical spectrum in VASP, 4 runs (99 to 104 atoms): 457 to 708 s each on 16 vCPUs (AMD EPYC, Intel Xeon).", "r²SCAN response to a field in VASP (again, by damped steps, as the Born charges had missed their sum rule), 3 runs (99 to 104 atoms): 1,161 to 2,563 s each on 16 vCPUs (AMD EPYC, Intel Xeon)."]}